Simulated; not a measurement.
{"material": "amorphous SiO₂/largely crystalline HfO₂ with an oxide layer of 50% Mo and 50% P", "family": "dipole layers between amorphous silica and largely crystalline hafnia", "design": {"dopant": "Mo", "codopant": "P", "share": 50}, "added_cations_1e14_per_cm2": {"Mo": 3.63, "P": 3.63}, "method": "Learned potentials made this structure. NEP89 quenched the two films, and PET-MAD relaxed them, and then, with every mass set to 25 u, melted the middle of the stack at 5000 K, held it at 3200 K for 4.5 ps, cooled it to 1400 K in 9 ps and then to 100 K, and relaxed it. r²SCAN at 500 eV (PAW, Γ point, dipole correction) then relaxed it for up to 12 steps, towards 0.12 eV/Å. Atoms tagged 0 stayed where the potentials put them, and those tagged 2 moved as one body. The undoped stacks' and crystalline oxides' values were calculated beforehand in the DFT code, with the same PAW files. A threshold shift is the vacuum step of a blank, which is the same stack with a layer of HfO₂, less this stack's. In trials with P alone, no chain of bonds joined the silica to the hafnia in 3 of 16 cells. The shift of such a cell is that of two separate faces with the oxide between them, and not of a bonded gate stack.", "check_against_measurements": "This method missed its check: for six elements, differences between mean shifts were 0.32 V off, where 0.25 was allowed and predicting no change gives 0.44. That supports a large change's direction, and not its size. The other quantities are unchecked. No measured shift was compared for Mo. No measured shift was compared for P.", "limits": "There is no silicon channel, gate metal or fixed charge, and the layer was put at the interface by hand. The potentials have no explicit long-range electrostatics. PET-MAD's energies favour large dipoles more than r²SCAN's do, so it probably exaggerates differences between layers. The slab's free faces can set its gap. The melt's height is fixed by an assumed volume for each oxide, which the added thickness mostly repeats.", "note": "This is one small glass. Its step scatters from glass to glass by 0.6 to 1.2 V, depending on the layer, so only the mean of many is a prediction. A state's shares are as the DFT code divides it among the atoms, and another division would give other shares.", "zero_of_the_shifts": "The blank only adds HfO₂ to HfO₂, which should shift nothing, yet its vacuum step lies 0.26 ± 0.05 V from that of the stack with no layer, for an unknown cause. So the zero of these shifts is unsure by about that much, and those from the blank were mostly more negative than the measured ones.", "threshold_shift_of_all_cells_V": {"mean": -0.335, "standard_error": 0.084, "cells": 124, "mean_from_the_stack_with_no_layer": -0.061}, "r2SCAN": {"vacuum_step_hafnia_less_silica_eV": -0.416, "slab_gap_eV": 2.446, "highest_filled_state_shares": {"O": 0.95, "Si": 0.0, "Hf": 0.04, "P": 0.0, "Mo": 0.01}, "lowest_empty_state_shares": {"O": 0.38, "Si": 0.01, "Hf": 0.01, "P": 0.01, "Mo": 0.59}, "threshold_shift_V": -0.131, "largest_force_left_eV_per_angstrom": 0.102, "dopants": {"Mo": {"effective_coordination_number": 3.84, "oxygen_bond_angstrom": 1.789, "share_of_its_oxygens_on_Si": 0.11, "share_of_its_oxygens_on_Hf": 0.37}, "P": {"effective_coordination_number": 3.91, "oxygen_bond_angstrom": 1.539, "share_of_its_oxygens_on_Si": 0.13, "share_of_its_oxygens_on_Hf": 0.4}}, "Si_O_Si_bridges": 46, "oxygens_on_one_Si": 4, "O_O_bonds": 0}, "structure_from_the_learned_potentials": {"cell_angstrom": [10.5, 10.5, 31.0], "elements": "O O Si Si O O O O O Si O O O Si Si Si O O Si O Si O O Si O Si O Si O O O O O O O Si Si O Si O Si Si Si O O O Si Si O Si O O O O Si O O Si O O O O O O Si O O O O O Si O Hf O O O O Hf Hf Hf O O O O O Hf O Hf O Hf O O O O Hf Hf O O Hf O O O Hf Hf Hf O O O O Hf O O Hf O O Hf Hf O O O O O O O O Hf O Hf O O O O Hf O O O Hf Hf O Hf O O Hf O O P P Mo O O Mo P P O O O Mo O O O O O O O O O Mo O O O O O O O", "tags": "010111000101001111101011001110110110000000100001010000011011101101010011221212221111212121112222121211121222112221121122122111121112122122211212111111111111111111111111111111", "positions_angstrom": [[4.548, 9.423, 6.491], [9.836, 3.454, 9.569], [1.286, 8.733, 9.1], [0.507, 2.42, 10.033], [3.661, 2.14, 13.587], [3.77, 1.622, 11.077], [8.358, 1.677, 8.661], [8.595, 7.397, 7.955], [8.01, 4.345, 7.766], [4.561, 5.608, 10.28], [7.079, 8.586, 6.002], [0.211, 1.221, 11.077], [4.397, 6.359, 8.878], [4.321, 5.8, 7.382], [6.305, 9.488, 13.253], [3.738, 0.872, 12.502], [8.983, 8.663, 10.298], [7.485, 5.495, 12.694], [8.937, 5.853, 12.005], [0.946, 1.65, 8.643], [9.356, 7.321, 9.415], [2.76, 8.645, 8.413], [5.989, 1.541, 9.903], [3.248, 5.976, 12.789], [8.089, 6.135, 5.775], [7.242, 4.876, 6.422], [5.905, 1.837, 19.712], [4.57, 2.362, 9.89], [4.994, 10.364, 12.744], [6.336, 0.711, 5.519], [7.643, 9.675, 12.336], [3.278, 6.06, 11.174], [6.229, 2.314, 7.559], [0.13, 7.401, 14.758], [1.176, 2.653, 13.603], [0.662, 1.818, 7.033], [0.393, 9.435, 6.426], [3.767, 2.085, 8.493], [6.037, 2.273, 5.961], [2.039, 2.406, 6.457], [8.977, 3.139, 8.23], [6.831, 1.205, 8.559], [0.956, 10.412, 11.676], [0.237, 0.528, 6.127], [6.647, 10.227, 7.938], [4.456, 2.57, 5.82], [3.451, 2.866, 7.076], [8.989, 8.855, 11.926], [1.895, 8.942, 5.984], [0.992, 3.933, 12.508], [9.952, 2.892, 6.948], [6.951, 3.549, 5.45], [3.434, 4.455, 7.358], [9.718, 8.455, 5.832], [8.378, 7.651, 6.367], [4.71, 3.976, 10.15], [1.392, 3.415, 11.01], [3.227, 8.516, 6.839], [10.288, 9.654, 12.478], [10.055, 4.728, 12.468], [2.285, 0.143, 12.591], [3.613, 6.975, 6.511], [4.776, 5.636, 13.275], [5.836, 6.31, 10.984], [6.135, 9.835, 6.441], [8.931, 6.042, 10.364], [0.512, 7.299, 9.277], [9.147, 7.369, 12.552], [0.296, 9.447, 8.039], [5.799, 5.492, 6.816], [6.095, 6.348, 12.592], [1.494, 9.494, 10.474], [1.447, 0.17, 24.021], [5.282, 8.924, 23.541], [1.204, 6.954, 21.938], [0.078, 0.174, 25.494], [1.243, 3.82, 21.874], [9.284, 1.92, 25.121], [1.446, 7.17, 24.02], [9.284, 8.918, 25.124], [0.469, 1.16, 19.503], [2.711, 7.336, 13.521], [9.263, 0.684, 21.516], [0.356, 5.871, 19.657], [5.327, 7.173, 25.5], [10.06, 9.152, 21.381], [8.139, 0.17, 25.549], [5.563, 5.332, 21.451], [2.559, 1.92, 23.737], [10.162, 5.31, 21.495], [1.256, 0.116, 21.858], [2.609, 3.552, 15.527], [0.079, 7.173, 25.494], [8.138, 3.67, 25.548], [4.031, 8.918, 25.125], [6.695, 7.17, 24.026], [4.284, 0.278, 18.743], [0.031, 5.426, 23.536], [2.397, 10.422, 19.796], [7.807, 1.92, 23.737], [8.493, 9.08, 20.175], [6.03, 8.27, 19.772], [7.811, 1.998, 20.985], [1.446, 3.67, 24.02], [4.866, 8.603, 21.34], [8.138, 7.169, 25.55], [5.327, 0.172, 25.498], [7.808, 5.421, 23.736], [3.924, 10.466, 21.46], [4.754, 1.778, 21.508], [7.809, 8.919, 23.738], [5.327, 3.672, 25.5], [4.031, 5.419, 25.126], [1.138, 9.489, 15.603], [9.308, 3.43, 21.383], [4.032, 1.919, 25.126], [9.994, 2.1, 18.067], [8.662, 0.489, 17.354], [0.032, 8.924, 23.537], [5.281, 5.425, 23.542], [3.382, 8.628, 19.847], [0.078, 3.671, 25.492], [2.886, 3.671, 25.548], [6.689, 8.973, 17.456], [10.186, 6.994, 17.124], [0.446, 1.971, 21.398], [6.486, 3.432, 21.93], [6.696, 0.169, 24.026], [0.933, 8.808, 19.966], [6.471, 0.568, 21.864], [6.394, 7.264, 21.998], [2.887, 0.17, 25.548], [0.828, 5.389, 17.805], [0.031, 1.925, 23.535], [2.56, 8.92, 23.733], [2.689, 5.568, 18.84], [9.283, 5.42, 25.122], [6.695, 3.67, 24.026], [5.28, 1.925, 23.542], [3.076, 3.57, 19.202], [6.642, 4.786, 17.396], [2.886, 7.17, 25.547], [2.196, 7.074, 20.238], [2.559, 5.42, 23.735], [8.416, 6.384, 15.474], [5.186, 1.417, 18.365], [9.528, 7.465, 15.812], [7.636, 7.426, 20.017], [9.598, 4.18, 17.275], [7.158, 5.557, 20.337], [8.014, 4.76, 16.423], [1.46, 0.327, 16.302], [2.459, 2.468, 14.561], [6.632, 10.036, 14.75], [7.723, 3.589, 15.25], [9.137, 7.099, 21.432], [2.153, 7.823, 15.234], [2.744, 1.936, 20.409], [6.123, 1.086, 17.2], [8.083, 6.977, 18.451], [2.126, 4.891, 13.114], [8.822, 8.814, 15.842], [8.418, 2.329, 19.152], [6.058, 7.87, 13.176], [0.289, 1.282, 16.318], [4.251, 3.906, 20.798], [7.383, 10.134, 16.511], [3.958, 6.726, 21.312], [2.048, 0.071, 17.653], [2.101, 6.456, 16.333], [1.21, 3.433, 18.337], [2.454, 1.025, 15.268], [3.556, 8.602, 15.744], [4.356, 2.678, 17.974]]}, "structure_after_r2SCAN": {"cell_angstrom": [10.5, 10.5, 31.0], "elements": "O O Si Si O O O O O Si O O O Si Si Si O O Si O Si O O Si O Si O Si O O O O O O O Si Si O Si O Si Si Si O O O Si Si O Si O O O O Si O O Si O O O O O O Si O O O O O Si O Hf O O O O Hf Hf Hf O O O O O Hf O Hf O Hf O O O O Hf Hf O O Hf O O O Hf Hf Hf O O O O Hf O O Hf O O Hf Hf O O O O O O O O Hf O Hf O O O O Hf O O O Hf Hf O Hf O O Hf O O P P Mo O O Mo P P O O O Mo O O O O O O O O O Mo O O O O O O O", "tags": "010111000101001111101011001110110110000000100001010000011011101101010011221212221111212121112222121211121222112221121122122111121112122122211212111111111111111111111111111111", "positions_angstrom": [[4.548, 9.423, 6.491], [9.831, 3.455, 9.565], [1.286, 8.733, 9.1], [0.491, 2.411, 10.03], [3.548, 2.031, 13.682], [3.776, 1.663, 11.124], [8.358, 1.677, 8.661], [8.595, 7.397, 7.955], [8.01, 4.345, 7.766], [4.55, 5.601, 10.282], [7.079, 8.586, 6.002], [0.158, 1.207, 11.049], [4.397, 6.359, 8.878], [4.321, 5.8, 7.382], [6.248, 9.44, 13.192], [3.687, 0.848, 12.514], [8.968, 8.662, 10.266], [7.495, 5.44, 12.645], [8.938, 5.839, 11.974], [0.946, 1.65, 8.643], [9.358, 7.317, 9.41], [2.76, 8.645, 8.413], [5.979, 1.54, 9.895], [3.27, 5.904, 12.816], [8.089, 6.135, 5.775], [7.242, 4.876, 6.422], [5.571, 1.43, 19.6], [4.56, 2.36, 9.903], [4.93, 10.315, 12.709], [6.336, 0.711, 5.519], [7.573, 9.653, 12.267], [3.284, 6.054, 11.199], [6.229, 2.314, 7.559], [-0.095, 7.082, 14.727], [1.065, 2.596, 13.563], [0.662, 1.818, 7.033], [0.393, 9.435, 6.426], [3.767, 2.085, 8.493], [6.037, 2.273, 5.961], [2.039, 2.406, 6.457], [8.977, 3.139, 8.23], [6.831, 1.205, 8.559], [0.899, 10.403, 11.662], [0.237, 0.528, 6.127], [6.647, 10.227, 7.938], [4.456, 2.57, 5.82], [3.451, 2.866, 7.076], [8.935, 8.852, 11.892], [1.895, 8.942, 5.984], [0.991, 3.9, 12.497], [9.952, 2.892, 6.948], [6.951, 3.549, 5.45], [3.434, 4.455, 7.358], [9.718, 8.455, 5.832], [8.378, 7.651, 6.367], [4.695, 3.974, 10.131], [1.394, 3.386, 10.996], [3.227, 8.516, 6.839], [10.227, 9.65, 12.455], [10.087, 4.748, 12.44], [2.232, 0.132, 12.548], [3.613, 6.975, 6.511], [4.806, 5.557, 13.256], [5.846, 6.273, 10.962], [6.135, 9.835, 6.441], [8.939, 6.028, 10.334], [0.512, 7.299, 9.277], [9.088, 7.366, 12.508], [0.296, 9.447, 8.039], [5.799, 5.492, 6.816], [6.105, 6.293, 12.567], [1.467, 9.494, 10.467], [1.08, -0.184, 23.898], [4.915, 8.57, 23.419], [0.861, 6.6, 21.803], [-0.288, -0.18, 25.371], [0.893, 3.464, 21.746], [8.918, 1.566, 24.998], [1.08, 6.816, 23.897], [8.918, 8.564, 25.001], [0.144, 0.768, 19.427], [2.709, 7.22, 13.602], [8.91, 0.328, 21.393], [0.025, 5.463, 19.533], [4.96, 6.819, 25.377], [9.734, 8.777, 21.25], [7.772, -0.184, 25.426], [5.221, 4.971, 21.323], [2.192, 1.566, 23.614], [9.811, 4.948, 21.371], [0.914, -0.236, 21.74], [2.387, 3.35, 15.616], [-0.287, 6.819, 25.372], [7.772, 3.316, 25.425], [3.665, 8.564, 25.002], [6.329, 6.816, 23.903], [3.944, -0.109, 18.556], [-0.335, 5.072, 23.414], [2.065, 10.065, 19.668], [7.44, 1.566, 23.615], [8.178, 8.725, 20.047], [5.708, 7.978, 19.648], [7.471, 1.64, 20.856], [1.08, 3.316, 23.897], [4.521, 8.256, 21.205], [7.772, 6.815, 25.428], [4.961, -0.182, 25.376], [7.441, 5.067, 23.614], [3.583, 10.117, 21.306], [4.407, 1.435, 21.389], [7.443, 8.565, 23.615], [4.961, 3.318, 25.377], [3.664, 5.065, 25.003], [0.929, 9.24, 15.354], [8.946, 3.077, 21.286], [3.665, 1.565, 25.004], [9.692, 1.666, 17.969], [8.402, -0.048, 17.486], [-0.334, 8.57, 23.414], [4.914, 5.071, 23.42], [3.039, 8.266, 19.728], [-0.288, 3.317, 25.37], [2.52, 3.317, 25.425], [6.316, 8.519, 17.235], [9.884, 6.613, 17.056], [0.082, 1.612, 21.298], [6.13, 3.073, 21.802], [6.33, -0.185, 23.904], [0.605, 8.445, 19.836], [6.119, 0.217, 21.75], [6.046, 6.911, 21.868], [2.52, -0.184, 25.426], [0.519, 4.964, 17.687], [-0.335, 1.571, 23.412], [2.194, 8.566, 23.611], [2.363, 5.183, 18.698], [8.916, 5.066, 24.999], [6.329, 3.316, 23.903], [4.914, 1.571, 23.419], [2.777, 3.186, 19.041], [6.379, 4.395, 17.168], [2.519, 6.816, 25.424], [1.865, 6.699, 20.108], [2.192, 5.066, 23.613], [8.175, 6.038, 15.326], [4.875, 1.026, 18.242], [9.263, 7.106, 15.744], [7.292, 7.086, 19.9], [9.305, 3.756, 17.073], [6.796, 5.215, 20.195], [7.755, 4.371, 16.207], [1.107, 0.063, 16.119], [2.28, 2.321, 14.585], [6.568, 9.95, 14.69], [7.435, 3.242, 15.0], [8.79, 6.738, 21.307], [1.892, 7.488, 15.271], [2.448, 1.579, 20.248], [5.888, 0.7, 17.137], [7.753, 6.648, 18.341], [2.192, 4.762, 13.114], [8.569, 8.455, 15.77], [8.126, 2.011, 19.023], [6.028, 7.82, 13.125], [-0.132, 0.933, 16.098], [3.925, 3.548, 20.638], [7.132, 9.754, 16.496], [3.624, 6.357, 21.16], [1.63, -0.172, 17.502], [1.74, 5.982, 16.164], [0.883, 3.02, 18.242], [2.14, 0.858, 15.192], [3.13, 8.194, 16.157], [4.081, 2.293, 17.822]]}, "run_times": ["melt and quench of 2 cells with the learned potential PET-MAD, 64 runs (174 atoms): 2,265 to 5,448 s each on 4 vCPUs (AMD EPYC, Intel Xeon).", "r²SCAN relaxation, 127 runs (174 atoms): 117 to 1,138 s each on 16 vCPUs (AMD EPYC, Intel Xeon).", "HSE06 single point, 4 runs (174 atoms): 547 to 857 s each on 16 vCPUs (AMD EPYC)."]}